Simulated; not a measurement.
{"molecule": "TiCl2(NH3)", "what": "The cross section and rate for the ionisation of amminedichlorotitanium by electrons, with its polarisability, in the gas", "formula": "H3Cl2NTi", "ligands": {"NH3": "ammine"}, "about": "Each species is calculated as one molecule in vacuum, in its lowest form found. Molecules are chosen to fill series, and some have never been made.", "series": ["The ions of MCl2(NH3), in the gas", "The ions of TiClₙ(NH3), in the gas"], "method": {"structure": "The lowest form found of the neutral, a triplet, from starts that the learned potential OrbMol-v2 proposed. It was relaxed in ωB97X-D3(BJ), in PySCF.", "cross_section": "The binary-encounter-Bethe (BEB) model of Kim and Rudd (Phys. Rev. A 50, 3954), a formula with no fitted constant, on the binding and kinetic energies of Hartree–Fock orbitals from PySCF 2.15.1. Those are in def2-TZVP. The level with the largest share (91%) of the orbital that ωB97X-D3(BJ)'s ion lacks is moved to ωB97M-V's vertical ionisation energy, as is any that lies above that, and the others keep Hartree–Fock's energies, which are often too deep. The rates depend strongly on those levels, so they're rougher than the peak. It's the total over all the ions that a collision gives, but leaves out excitation followed by autoionisation. Orbitals of like energies are listed together. Atoms beyond Ne have that basis uncontracted, and SBKJC core potentials, after Huo and Kim (Chem. Phys. Lett. 319, 576). Ionisation from those cores is left out.", "on_G₀W₀'s_levels": "The same sum, on ωB97X-D3(BJ)'s orbitals in that basis, with their binding energies from PySCF's G₀W₀ (density-fitted, by analytic continuation), and with no level moved. Each estimates a band of the photoelectron spectrum, without spin–orbit coupling, though beyond about 20 eV a real band often breaks up into satellites. Levels that DFT puts deeper than 40 eV only keep DFT's energies, and are marked so. A level's make-up is Löwdin's, in the free atoms' orbitals. Each spin has levels of its own, which only roughly stand for the ion's multiplets.", "dipole_and_polarisability": "ωB97M-V without its VV10 term, in PySCF, with all electrons in x2c-TZVPPall and diffuse functions. The polarisability is the electronic part alone, from the dipole in small static fields."}, "checks_against_measurements": ["On 1 measured peak cross section of a transition metal's compound, BEB on Hartree–Fock's levels is off by 0.30 Å² (2.0%), but that is too few to judge. BEB on G₀W₀'s levels is off by 9.7%.", "The rates, and the cross sections away from the peak, aren't checked.", "On 23 measured first photoelectron bands of transition metals' compounds (mostly closed shells), G₀W₀ is off by a mean of 0.25 eV (2.6%) and at most 0.7 eV, which passes the limit of 5% that was set beforehand. Their deeper levels aren't checked.", "On 16 measured polarisabilities (of hydrides, halides, three metallocenes and OsO4), ωB97M-V is off by a mean of 0.31 Å³ (3.6%), which passes the limit of 6% that was set beforehand, as do its trends. It had no case like this one, so this counts as unchecked."], "vertical_ionisation_energy_eV": {"ωB97M-V": 7.19, "PBE0-D3(BJ)": 7.13, "r²SCAN-D4": 7.01, "B2GP-PLYP-D3(BJ)": 7.09, "CCSD(T)": 7.13}, "Hartree–Fock_orbitals_[binding_eV,kinetic_eV,electrons]": [[9.2, 75.2, 1, "moved to the ionisation energy"], [10.5, 81.1, 1], [11.6, 22.5, 7], [11.9, 43.0, 1], [12.0, 26.3, 2], [12.9, 25.2, 1], [13.3, 35.4, 1], [15.5, 42.4, 2], [19.8, 36.2, 4], [27.7, 15.3, 4], [33.8, 49.6, 2], [45.5, 65.1, 1], [46.8, 64.3, 2], [50.3, 65.0, 2], [51.1, 64.5, 1], [76.8, 36.7, 1], [80.2, 36.7, 1], [425.5, 601.8, 2]], "BEB_cross_section_Å²": {"8 eV": 0.0616, "10 eV": 0.219, "12 eV": 0.564, "15 eV": 2.54, "20 eV": 5.53, "30 eV": 9.45, "50 eV": 12.5, "70 eV": 13.1, "100 eV": 12.7, "200 eV": 10.1, "500 eV": 5.91, "1000 eV": 3.59}, "its_peak": {"eV": 72, "Å²": 13.1}, "BEB_rate_coefficient_for_Maxwellian_electrons_m³_per_s": {"kT = 2 eV": {"value": 4.7e-16, "with_the_methods'_highest_and_lowest_ionisation_energies": [4.7e-16, 5e-16]}, "kT = 3 eV": {"value": 3.4e-15, "with_the_methods'_highest_and_lowest_ionisation_energies": [3.4e-15, 3.5e-15]}, "kT = 5 eV": {"value": 2e-14, "with_the_methods'_highest_and_lowest_ionisation_energies": [2e-14, 2e-14]}, "kT = 10 eV": {"value": 9.8e-14, "with_the_methods'_highest_and_lowest_ionisation_energies": [9.8e-14, 9.8e-14]}}, "on_G₀W₀'s_levels": {"G₀W₀_levels_[binding_eV,kinetic_eV,electrons,make-up]": [[7.1, 77.7, 1, "73% Ti 3d"], [7.6, 100.1, 1, "91% Ti 3d"], [11.1, 23.1, 8, "95% Cl 3p"], [11.5, 26.7, 2, "92% Cl 3p"], [12.3, 27.3, 1, "83% Cl 3p"], [12.4, 31.5, 1, "78% Cl 3p"], [14.3, 43.2, 2, "83% N 2p"], [18.9, 37.0, 4, "66% N 2p, 30% H 1s"], [23.4, 15.5, 4, "92% Cl 3s"], [30.0, 50.4, 2, "60% N 2s, 34% H 1s"], [41.1, 64.7, 1, "100% Ti 3p", "DFT's"], [42.2, 64.1, 2, "98% Ti 3p", "DFT's"], [43.8, 64.7, 3, "99% Ti 3p", "DFT's"], [67.2, 36.5, 1, "99% Ti 3s", "DFT's"], [68.9, 36.7, 1, "99% Ti 3s", "DFT's"], [394.3, 601.4, 2, "100% N 1s", "DFT's"]], "BEB_cross_section_Å²": {"8 eV": 0.0903, "10 eV": 0.358, "12 eV": 1.09, "15 eV": 3.43, "20 eV": 6.76, "30 eV": 11.1, "50 eV": 14.3, "70 eV": 14.8, "100 eV": 14.3, "200 eV": 11.2, "500 eV": 6.52, "1000 eV": 3.94}, "its_peak": {"eV": 69, "Å²": 14.8}, "BEB_rate_coefficient_for_Maxwellian_electrons_m³_per_s": {"kT = 2 eV": 6.9e-16, "kT = 3 eV": 4.6e-15, "kT = 5 eV": 2.6e-14, "kT = 10 eV": 1.2e-13}, "agreement": "Its first level, at 7.09 eV, is 1% below ωB97M-V's vertical ionisation energy. Its peak is 13% above that on Hartree–Fock's levels, and its rate at kT = 3 eV is 36% above theirs."}, "in_ωB97M-V": {"dipole_moment_D": 5.64, "mean_polarisability_Å³": 11.4}, "atoms_in_ωB97X-D3(BJ)_Å": "Ti 0.000 0.000 0.000; Cl -1.077 1.436 1.408; Cl 0.300 -1.925 -1.210; N 1.895 0.959 -0.621; H 1.994 1.894 -0.236; H 1.944 1.030 -1.634; H 2.696 0.411 -0.322", "run_times": ["ωB97X-D3(BJ) relaxations of a neutral species, with its vibrations, and its single points in four functionals and with spin–orbit coupling, and its ions at that structure, its Hartree–Fock orbitals and its dipole in small fields, in PySCF (7 atoms): 2,030 s on 4 vCPUs (AMD EPYC).", "ωB97X-D3(BJ) single points of a neutral and its cation, with the neutral's Hartree–Fock orbitals and G0W0 levels, in PySCF (7 atoms): 127 s on 4 vCPUs (Intel Xeon)."]}